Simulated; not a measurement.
{"subject": "Segregation of Al in place of Si to the coincidence interface of tetragonal MoSi2(110) with O-terminated α-quartz SiO2(0001)", "series": ["Guests in place of Si at the coincidence interface of tetragonal MoSi2(110) with O-terminated α-quartz SiO2(0001), in which the guest changes", "Al in place of Si at the interfaces of MoSi2 (C11b), in which the other material or the faces that meet changes"], "method": "Plane-wave PAW r²SCAN, at a cutoff of 540 eV, with no spin–orbit coupling, zero-point energy or entropy. The periodic cell has 260 sites and one guest for every 1.59 nm² of the interface, 13.6 Å from its images. Its size is fixed, and its second interface, whose atoms are held, is 11.6 Å away across the MoSi2. The learned potential PET-MAD proposed forms at the interface from 94 starts. r²SCAN relaxed 8 of those forms, mostly the likeliest to be lowest. The perfect crystal, in a cell of 81 sites, was searched likewise. Throughout, the perfect crystal included, the guest replaces one Si atom. It may prefer another sort of site, which isn't compared here. A guest beside a vacancy wasn't tried, and a large one may lie lower there. Nor was it tried on the sites of the SiO2 or inside that, where it may lie lower. Relaxations ran to 0.015 eV/Å, looser than the program's default, on 2 k-points with a Gaussian smearing of 0.25 eV. Each energy is a single point on 16 k-points, at a smearing of 0.15 eV, with a search for lower electronic states, extrapolated to no smearing. In those the program solves a few k-points and interpolates to the rest, which isn't its default, and the search's trials take a coarser mesh. The other cells' meshes are about as dense. The other methods are such single points on r²SCAN's lowest structures, scaled to their own volume of MoSi2: PBEsol (510 eV, lengths × 0.9978) and RPBE (510 eV, lengths × 1.0101). Neighbours are an element's atoms up to 1.25 times as far as its nearest. A segregation energy is a form's energy less that of the guest's lowest form in the perfect crystal, so a negative one means that the interface binds it. The perfect crystal's lowest form was also relaxed in r²SCAN in a cell of 432 sites. That changes its lowest energy by -0.05 eV in r²SCAN, -0.03 eV in PBEsol and -0.03 eV in RPBE, and the segregation energies count from there. Whether the guest would dissolve or precipitate isn't tested.", "known_errors": "In our tests on 6 cases at interfaces, twice the area moved the lowest segregation energy by 0.04 eV on average (8% of the mean size, and at most 0.11 eV), and the change in the work of separation by 0.07 eV on average (8% of the mean size, and at most 0.18 eV). Harder searches on other potentials found a form over 0.05 eV lower, in the bulk or at the interface, in none of 20 random cases, and on the faces in 4 of 20. None of those tests had a compound wire or SiO2. In MoSi2 and WSi2 a defect's energy can converge slowly with the cell's size. So a weak binding's sign may differ at a lower coverage. ", "lab_check": "Too few measurements could be compared to pass or fail our segregation energies at interfaces. Against the only one, a loosely measured enthalpy at Al's interface with Al₂O₃, r²SCAN bound the guest too weakly, by 57% of the measured size.", "clean_interface": {"method": "r²SCAN", "surface_cells_of_wire_and_partner": [9, 7], "angle_between_their_shortest_lattice_vectors_deg": 19.0, "wire_strain_percent": 0, "partner_principal_strains_percent": [4.4, 4.0], "wire_thickness_A": 11.6, "partner_thickness_A": 11.3, "wire_atoms_in_a_full_layer": 27, "wire_atoms_added_at_the_interface": 6, "wires_outer_layers": [{"atoms": 6, "spacing_from_the_partners_first_layer_A": 0.84}, {"atoms": 27, "spacing_from_the_partners_first_layer_A": 2.99}], "pairs_across_the_interface": {"Mo-O": {"shortest_A": 1.95, "within_2.64_A": {"pairs_per_nm2": 2.5, "mean_A": 2.26}}, "Mo-Si": {"shortest_A": 3.43}, "Si-O": {"shortest_A": 1.62, "within_2.12_A": {"pairs_per_nm2": 7.5, "mean_A": 1.64}}, "Si-Si": {"shortest_A": 2.95}}, "work_of_separation_J_m2": 5.44, "parted_face": "The faces keep the interface's own arrangement or number of atoms, so they aren't both perfect.", "work_of_adhesion_against_a_perfect_face_J_m2": 4.83, "work_of_parting_one_layer_within_the_wire_J_m2": 3.98, "bonds_that_the_partners_bare_face_formed_A": {"O-O": [1.45, 1.6, 1.61, 1.61, 1.61, 1.62]}, "partner": "Every layer of it has distorted, by 0.36 to 0.96 Å.", "found_by": "learned potentials' searches over translations and the number of the wire's formula units, with the lowest forms relaxed in r²SCAN. The orientation and termination were chosen, and the interface was kept sharp.", "antisites": "The clean interface already has Mo on a site of the crystal's Si (1.3 Å from the plane). Sites here are named by their atoms in the clean cell. So a guest or vacancy in such an atom's place is really on the other sublattice, and its binding includes that antisite's removal, while the other element in its place restores the crystal's order."}, "in_the_perfect_crystal": [{"form": "in place of Si", "r²SCAN": {"site_without_the_guest": {"neighbours": "9 Si at a mean 2.88 Å and 5 Mo at a mean 2.60 Å", "Voronoi_volume_A3": 13.4}, "guest_to_neighbours_A": {"Si": [2.58, 2.62, 2.62, 2.62, 2.62, 3.18, 3.18, 3.18, 3.18], "Mo": [2.64, 2.66, 2.66, 2.66, 2.66]}, "guest_Voronoi_volume_A3": 13.6, "largest_move_of_the_host_A": 0.04, "guest_Bader_charge_e": 1.96}}], "at_the_interface": [{"form": "in place of Si, 0.4 Å from the plane, towards the SiO2", "such_places_per_nm2": 0.63, "r²SCAN": {"site_without_the_guest": {"neighbours": "2 O at a mean 1.65 Å", "Voronoi_volume_A3": 14.4}, "guest_to_neighbours_A": {"O": [1.7, 1.78]}, "guest_Voronoi_volume_A3": 15.8, "largest_move_of_the_host_A": 0.34, "guest_Bader_charge_e": 1.99, "segregation_energy_eV": -0.88}}, {"form": "in place of Si, 0.5 Å from the plane, towards the SiO2", "such_places_per_nm2": 0.63, "r²SCAN": {"site_without_the_guest": {"neighbours": "2 O at a mean 1.67 Å", "Voronoi_volume_A3": 15.0}, "guest_to_neighbours_A": {"O": [1.69, 1.83]}, "guest_Voronoi_volume_A3": 16.2, "largest_move_of_the_host_A": 0.29, "guest_Bader_charge_e": 2.02, "segregation_energy_eV": -0.83}}, {"form": "in place of Si, 0.5 Å from the plane, towards the SiO2", "such_places_per_nm2": 0.63, "r²SCAN": {"site_without_the_guest": {"neighbours": "2 O at a mean 1.64 Å", "Voronoi_volume_A3": 15.9}, "guest_to_neighbours_A": {"O": [1.7, 1.73]}, "guest_Voronoi_volume_A3": 16.8, "largest_move_of_the_host_A": 0.17, "guest_Bader_charge_e": 2.14, "segregation_energy_eV": -0.56}}, {"form": "in place of Si, 0.5 Å from the plane, towards the SiO2", "such_places_per_nm2": 0.63, "r²SCAN": {"site_without_the_guest": {"neighbours": "2 O at a mean 1.64 Å", "Voronoi_volume_A3": 15.0}, "guest_to_neighbours_A": {"O": [1.71, 1.73]}, "guest_Voronoi_volume_A3": 16.2, "largest_move_of_the_host_A": 0.18, "guest_Bader_charge_e": 2.09, "segregation_energy_eV": -0.51}}, {"form": "in place of Si, 0.5 Å from the plane, towards the SiO2 (the tightest site)", "such_places_per_nm2": 0.63, "r²SCAN": {"site_without_the_guest": {"neighbours": "2 O at a mean 1.62 Å", "Voronoi_volume_A3": 14.1}, "guest_to_neighbours_A": {"O": [1.7, 1.71]}, "guest_Voronoi_volume_A3": 15.1, "largest_move_of_the_host_A": 0.27, "guest_Bader_charge_e": 2.18, "segregation_energy_eV": -0.37}}, {"form": "in place of Si, 0.5 Å from the plane, towards the SiO2", "such_places_per_nm2": 0.63, "r²SCAN": {"site_without_the_guest": {"neighbours": "2 O at a mean 1.62 Å", "Voronoi_volume_A3": 16.2}, "guest_to_neighbours_A": {"O": [1.7, 1.71]}, "guest_Voronoi_volume_A3": 17.2, "largest_move_of_the_host_A": 0.18, "guest_Bader_charge_e": 2.19, "segregation_energy_eV": -0.35}}, {"form": "in place of Si, 1.7 Å from the plane (the roomiest site)", "such_places_per_nm2": 0.63, "r²SCAN": {"site_without_the_guest": {"neighbours": "5 Mo at a mean 2.63 Å, 5 Si at a mean 2.86 Å and 2 O at a mean 3.64 Å", "Voronoi_volume_A3": 17.9}, "guest_to_neighbours_A": {"Si": [2.56, 2.69, 2.7], "Mo": [2.65, 2.65, 2.72, 2.74, 2.78], "O": [3.25, 4.0]}, "guest_Voronoi_volume_A3": 18.8, "largest_move_of_the_host_A": 0.07, "guest_Bader_charge_e": 1.46, "segregation_energy_eV": 0.14}}], "lowest_form": {"segregation_energy_eV": {"r²SCAN": -0.88, "PBEsol": -0.9, "RPBE": -0.83}, "agreement": "The methods agree on the sign. In r²SCAN, PBEsol and RPBE the interface binds the guest. They span 0.07 eV, or 8% of the largest."}, "cohesion": {"method": "The cell is parted between its two materials by 13 Å of vacuum, with a dipole correction, and relaxed. The change in the work of separation is the guest's energy on the faces less that in its lowest form at the interface (Rice and Wang's measure), so a positive one strengthens it and a negative one embrittles it. This is ideal brittle parting, with no plasticity, and it matters only as far as the guest gathers there. r²SCAN relaxed 12 of the potential's forms on the faces. The two materials stay joined at the cell's second interface.", "lab_check": "This sort missed its lab check, of the sign of a guest's effect on adhesion. With the guest in the lowest form that counted on either face, r²SCAN (in some cases r²SCAN+rVV10) had the right sign in 12 of 13 cases where it lowers a measured adhesion, and in 6 of 11 where it raises one (3 of 11 before we found values on oxides' faces unsound, and stopped counting them). With the guest kept on the wire's face those were 9 of 13 and 9 of 11. Most of the measurements are loose, and a bare face can be far more reactive than a real one.", "doubts": ["The bare oxygen-rich face is far more reactive than a real one, and the lowest way of pairing its oxygens wasn't searched for.", "Some of these results are doubtful; see the notes after them."], "with_the_guest_on_the_face_of_the_wire": {"form": "in place of Si, 1.6 Å beneath the outermost plane of the face of MoSi2, though open to the vacuum", "r²SCAN": {"site_without_the_guest": {"neighbours": "5 Si at a mean 2.61 Å and 4 Mo at a mean 2.62 Å"}, "guest_to_neighbours_A": {"Si": [2.6, 2.62, 2.65, 2.67, 2.87], "Mo": [2.69, 2.7, 2.77, 2.85]}, "largest_move_of_the_host_A": 0.44, "guest_Bader_charge_e": 1.72, "change_in_work_function_eV": 0.0, "segregation_energy_eV": -0.26}, "change_in_work_of_separation_eV_per_guest": {"r²SCAN": 0.62, "PBEsol": 0.61, "RPBE": 0.61}, "at_this_coverage": {"r²SCAN": {"J_m2": 0.06, "percent_of_the_clean_work": 1.1}}, "agreement": "The methods agree on the sign. In r²SCAN, PBEsol and RPBE it raises the work of this parting, which may not be the easiest. They span 0.01 eV, or 2% of the largest."}, "with_the_guest_on_the_face_of_the_other_material": "No value is given. That parting may be the easier one.", "notes_on_the_results": {"doubts": ["The host's moves on the faces count from a stored cell, which moves by up to 0.2 Å with no guest.", "In r²SCAN, PBEsol and RPBE, on the faces, the cell without the guest is magnetic, and the guest can change its moments.", "The clean MoSi2 parts more easily within itself, so this isn't where the joint would break, and its own atoms may also gain by staying on the other face.", "So its faces are metastable, and the value of a guest that disturbs them is unsure by up to about 2.0 eV."]}}, "structure": {"about": "The lowest form at the interface, relaxed in r²SCAN, in Å, from the guest outwards. The interface is normal to z.", "cell": [[13.552, 0.0, 0.0], [6.744, 11.755, 0.0], [-0.234, 0.089, 22.927]], "atoms": "Al 0.00 0.00 0.00; O -0.42 1.00 1.31; O 1.62 -0.68 0.28; Si 0.69 1.28 -2.22; Mo -1.52 -0.17 -2.18; Si 0.66 -1.53 -2.22; Si -1.37 2.09 1.98; Si 2.41 -1.57 1.39; O 1.30 -2.28 2.34; O -1.35 -2.05 2.63; Mo 2.89 -0.13 -2.22; Si -1.58 2.47 -2.18; O -2.16 3.03 0.90; Si -1.62 -2.72 -2.21; O -3.26 -1.97 0.71; Si 0.08 -2.09 3.40; O -2.50 1.37 2.87; Si -2.36 -2.91 1.67; O 3.45 -0.64 2.20; Mo -3.78 -1.44 -1.10; O -1.33 -3.88 0.84; O 0.26 -0.68 4.13; O -0.43 3.08 2.87; Si 0.00 -4.34 0.02; O 3.29 -2.75 0.68; Si 2.91 2.48 -2.13; Si -0.45 0.52 -4.40; Si -3.74 1.11 -2.15; Mo 0.68 3.87 -2.19; Si 2.91 -2.73 -2.24; Mo 0.64 -4.07 -2.25; Si 0.91 4.73 0.05; Si 1.84 -0.76 -4.41; O 2.25 3.38 2.76; Mo -0.43 -2.08 -4.45; Si 0.95 3.16 3.71; Si -3.44 3.62 0.11; O 1.17 1.79 4.52; O 4.15 2.71 1.06; Mo 1.81 1.85 -4.42; Si -2.70 -0.78 -4.36; Si 0.51 0.48 5.21; Si -3.98 1.19 3.49; Si 3.36 3.94 1.75; O 2.52 4.82 0.62; Si -0.44 3.17 -4.44; Mo -2.69 1.84 -4.42; O 0.14 -3.32 4.45; O 0.67 -5.47 0.95; O -5.68 -0.27 0.04; O -5.09 0.90 2.36; O -3.34 -3.82 2.58; Si 4.79 -0.42 3.09; Si 5.15 -1.42 -2.14; O 0.06 5.66 1.07; Si 4.62 -3.45 0.04; Si 5.24 1.12 -2.15; Mo -3.80 3.78 -2.23; Si -1.57 5.17 -2.12; Si 1.82 -3.40 -4.46; O -3.88 -0.07 4.50; O -0.92 0.90 5.84; Mo -3.80 -4.05 -2.24; Si -1.58 -5.40 -2.11; Si 4.07 0.53 -4.39; O 4.56 0.96 3.91; Si 5.44 2.75 0.04; Mo 2.93 5.15 -1.69; Si -2.71 -3.37 -4.42; Mo 4.09 -2.07 -4.41; Mo -6.03 -0.12 -2.10; Si -6.28 0.49 1.33; Si 2.90 -5.36 -2.14; Si -0.43 -4.71 -4.41; O 6.11 -0.34 2.15; O 1.55 -0.07 6.32; Si 1.85 4.48 -4.34; O 0.84 4.45 4.69; O 2.56 -5.41 2.69; O 4.87 -1.66 4.14; Si -4.95 0.51 -4.37; O -4.35 2.55 4.29; Si 4.08 3.14 -4.39; Mo 5.24 3.74 -2.16; Si 0.70 1.20 -6.67; Si -2.70 4.46 -4.41; Mo -1.56 -0.13 -6.70; Si -5.96 -2.69 -2.16; Si 0.69 -1.43 -6.70; O 6.57 1.90 0.84; Mo -4.95 -2.05 -4.44; O -4.84 -2.55 4.35; Si -0.44 -4.54 5.36; Si -4.59 -3.96 3.60; Si -4.44 -1.34 5.33; O 4.48 4.90 2.43; O 3.75 -4.07 4.54; O -1.07 -5.68 4.42; Mo -0.45 5.78 -4.41; O -2.53 3.04 6.12; O 3.20 -2.16 6.18; Mo 2.96 -0.11 -6.66; Si -1.58 1.97 6.86; Si -1.58 2.50 -6.71; Si 4.38 -2.75 5.24; Si -1.54 -2.72 -6.68; O -3.29 -1.87 6.33; Si 5.08 2.02 5.01; Si -3.80 3.65 5.34; O -3.23 5.00 4.65; O 3.90 2.32 6.08; O -1.67 -4.01 6.25; Si 4.10 -4.68 -4.39; Si 2.34 -1.20 7.16; Mo 0.69 3.80 -6.64; Si 2.94 2.49 -6.68; O 5.44 3.43 4.35; Si 6.37 -0.76 -4.38; Si -3.82 1.20 -6.68; Si -3.82 -1.41 -6.68; Si 2.98 -2.72 -6.70; Mo 0.70 -4.02 -6.69; O -5.95 -4.33 2.83; Mo 6.34 1.82 -4.41; Si 1.63 5.54 5.58; O -0.38 2.74 7.59; Si -4.92 -4.68 -4.39; O 0.75 -5.16 6.28; O -4.30 -5.16 4.65; Si -2.51 -3.01 7.18; Si 5.69 4.76 3.51; Si 7.51 2.46 -2.20; Mo 4.07 5.73 -4.39; Si -6.09 -5.25 -2.14; O -2.54 1.16 7.87; O 1.23 -2.02 8.03; O -5.77 -0.85 6.11; O 2.73 4.76 6.48; Si -1.56 5.12 -6.69; Si 5.23 1.19 -6.69; Mo -3.82 3.80 -6.67; Si 5.23 -1.42 -6.66; O -1.45 -2.29 8.16; Si 3.36 3.41 7.16; Mo -3.80 -4.04 -6.65; Si -1.54 -5.36 -6.64; O 6.43 1.42 5.66; O 2.23 2.70 8.04; O 3.40 -0.46 8.12; Si 2.96 5.11 -6.65; Si 6.34 4.43 -4.40; O -7.97 -3.73 1.33; Si -7.21 -4.95 2.08; O 7.17 4.62 2.88; Si -0.44 0.56 -8.99; Mo -6.07 -0.11 -6.68; Si 2.98 -5.35 -6.66; Si -7.19 -3.36 -4.42; Si 1.85 -0.74 -8.92; O -5.19 1.35 7.42; Si 0.77 2.69 8.74; Mo -0.40 -2.09 -9.01; Mo 1.83 1.86 -8.88; Mo 5.21 3.79 -6.65; Si -0.06 -2.34 8.98; Si 7.52 5.07 -2.15; Si -6.40 0.49 6.76; Si -2.71 -0.66 -8.97; Si -6.04 -2.72 -6.68; Si -4.02 1.05 8.50; Mo -2.68 1.87 -8.93; Si -0.40 3.18 -8.97; Mo -8.37 -4.00 -2.20; O -3.60 -3.90 8.00; O 0.60 1.33 9.60; Si 1.83 -3.41 -8.95; Si -2.68 -3.50 -8.82; Si 4.10 0.51 -8.96; O 6.01 0.09 7.83; O -4.20 -0.47 9.01; Mo 4.09 -2.08 -8.88; Si 8.26 5.36 1.96; O 4.67 3.82 8.03; Si 4.80 -0.17 8.86; Si 1.78 4.45 -8.87; O 9.14 4.19 1.27; Si -0.40 -4.69 -9.00; Si 8.60 3.14 -4.44; O -0.26 -1.22 10.17; Si 4.11 3.15 -8.91; Si -4.95 0.53 -9.03; Si 7.45 2.48 -6.71; Si -2.70 4.48 -8.97; Mo -4.92 -2.10 -8.90; O -7.83 -3.21 6.04; O -6.22 -5.37 6.42; O 0.16 -3.73 9.75; O -8.30 -5.63 3.04; Si -6.07 -5.35 -6.68; O 0.62 3.96 9.72; Mo -0.43 5.76 -8.89; O -6.19 -3.34 8.07; O -4.16 2.04 9.77; Si -4.90 -3.70 8.96; O 4.54 1.10 9.85; Si -7.15 -4.22 7.09; Si 4.12 -4.70 -8.99; Si 6.37 -0.77 -8.98; O -2.14 4.94 9.64; Mo 6.35 1.86 -8.95; O 5.23 -1.41 9.80; Mo 8.58 5.75 -4.43; Si -2.19 -2.35 -10.78; Si 7.47 5.11 -6.69; Si -4.95 -4.69 -9.00; Mo -1.59 -0.05 -11.19; Si 0.74 -1.26 -11.22; O -4.42 -2.61 10.11; O 8.51 4.12 6.27; Mo 4.09 5.76 -8.87; Si 0.53 1.33 11.29; Mo -8.32 -4.03 -6.66; Si -4.23 -0.95 10.61; Mo 2.97 -0.13 -11.07; Si -1.53 2.51 -11.11; O 3.52 -4.55 9.99; Si 5.78 4.34 9.06; Si 2.99 2.41 -11.04; Si 3.01 -2.68 -11.04; Si -9.76 -5.46 3.74; Si 6.31 4.44 -8.95; Mo 0.77 3.85 -11.21; Si -7.22 -3.42 -8.88; O 7.03 4.97 8.29; Mo 0.75 -4.09 -11.25; Si 8.14 5.40 7.18; Si -4.05 1.44 11.41; O -5.26 -4.93 9.96; O 6.28 3.17 10.12; Mo -3.85 3.88 -11.07; Si 2.93 5.11 -10.93; O 5.00 5.40 10.08; O -8.35 -4.89 7.92; Mo -3.82 -4.14 -11.17; Si -1.78 5.10 11.32; Si 5.18 1.09 -11.40; Si 5.19 -1.49 -11.44; Mo -6.08 -0.12 -11.15; Si -1.59 -5.33 -11.43; Si 8.62 3.16 -8.95; Mo 5.17 3.83 -11.15; Si -6.20 -2.71 -10.97; Si 2.97 -5.25 -11.41; Mo 8.58 5.77 -8.87; O 9.51 5.86 7.89; Si 7.49 2.51 -11.37; Si -6.38 -5.22 11.37; Si -9.50 -5.56 8.82; Si 7.58 5.17 -11.03; Mo -8.35 -4.05 -11.11"}, "run_times": ["relaxations with the learned potential PET-MAD, which propose the guest's sites, 3 runs (81 to 260 atoms): 56 to 1,394 s each on 16 vCPUs (AMD EPYC, Intel Xeon).", "r²SCAN relaxation, 3 runs (81 atoms): 33 to 88 s each on 8 vCPUs (AMD EPYC, AMD EPYC 9755).", "r²SCAN single point, with a search for lower electronic states, in the DFT code, 4 runs (81 atoms): 231 to 1,023 s each on 8 vCPUs (AMD EPYC, Intel Xeon).", "PBEsol stresses of the perfect crystal, for its lattice, in the DFT code (3 atoms): 20 s on 16 vCPUs (AMD EPYC).", "PBEsol single point, with a search for lower electronic states, in the DFT code, 4 runs (81 atoms): 78 to 233 s each on 8 vCPUs (AMD EPYC, Intel Xeon).", "RPBE stresses of the perfect crystal, for its lattice, in the DFT code (3 atoms): 19 s on 16 vCPUs (AMD EPYC).", "RPBE single point, with a search for lower electronic states, in the DFT code, 4 runs (81 atoms): 91 to 237 s each on 8 vCPUs (AMD EPYC, Intel Xeon).", "r²SCAN relaxation, 11 runs (260 atoms): 260 to 943 s each on 16 vCPUs (AMD EPYC, Intel Xeon, Intel Xeon 6975P-C).", "r²SCAN single point, with a search for lower electronic states, in the DFT code, 8 runs (260 atoms): 876 to 3,473 s each on 32 vCPUs (AMD EPYC, Intel Xeon).", "PBEsol single point, with a search for lower electronic states, in the DFT code, 7 runs (260 to 432 atoms): 23 to 94 s each on one H100.", "PBEsol single point, with a search for lower electronic states, in the DFT code (260 atoms): 448 s on 32 vCPUs (AMD EPYC).", "RPBE single point, with a search for lower electronic states, in the DFT code, 7 runs (260 to 432 atoms): 28 to 103 s each on one H100.", "RPBE single point, with a search for lower electronic states, in the DFT code (260 atoms): 518 s on 32 vCPUs (Intel Xeon).", "r²SCAN relaxation, in which at least one calculation stopped for want of memory: 2,984 s on 16 vCPUs (Intel Xeon).", "r²SCAN relaxation, 23 runs (260 to 432 atoms): 15 to 118 s each on one H100.", "r²SCAN single point, with a search for lower electronic states, in the DFT code, 8 runs (260 to 432 atoms): 46 to 261 s each on one H100.", "rev-vdW-DF2 stresses of the perfect crystal, for its lattice, in the DFT code (3 atoms): 36 s on 16 vCPUs (Intel Xeon).", "rev-vdW-DF2 single point, with a search for lower electronic states, in the DFT code, 2 runs (81 atoms): 112 to 135 s each on 8 vCPUs (AMD EPYC).", "rev-vdW-DF2 single point, with a search for lower electronic states, in the DFT code, 2 runs (432 atoms): 21 to 34 s each on one H100."]}